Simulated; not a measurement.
{"formula": "Mn3TiP6Te2O24", "space_group": "R3", "property": "relaxed structure and formation energy", "method": {"name": "r²SCAN+U (U = 1.7 eV on Mn and 1.4 eV on Ti)", "program": "dft", "known_error": "On oxides and halides with a U in our tests, it missed measured formation enthalpies by 0.03 eV per atom and volumes by 1% on average. Its competing phases and elements may have used any of our builds. Put on one zero, their energies agreed within 0.13 meV per atom in nine of ten, but about one magnetic run in fifty ended in another state."}, "notes": ["A learned potential took the relaxation's first steps, and DFT finished it. No distortion of lower symmetry was looked for, except any that an order of spins or orbitals brings, so the crystal may be unstable against one.", "The values with spin–orbit coupling rest on a further run, with no atom moved and the spins started along c. All the others leave it out.", "The hull is built from a list of measured and predicted phases of these elements, in the same method. Most of those were relaxed by a learned potential and then loosely by DFT, which in a few left the potential's cell as it was.", "The energies of the metals with a U, and of O₂, F₂ and Cl₂, each have a shift that is fitted to measured formation enthalpies.", "A label such as Mn1 counts that element's sites, in the structure's order.", "In our tests on oxides of divalent Mn or Ni, the gap in r²SCAN with a U was mostly too narrow, by up to 1.8 eV.", "With spin–orbit coupling a gap in r²SCAN+U is usually too narrow, so it needn't be nearer the real one than the gap without.", "r²SCAN+U can choose the wrong magnetic order, or give one to a crystal that really has none."], "caution": "Some of these results are doubtful; see the notes after them.", "structure": {"cell": {"a": 8.795, "c": 21.819}, "sites": [["Mn", "3a", 0, 0, 0], ["Mn", "3a", 0, 0, 0.1808], ["Mn", "3a", 0, 0, 0.4913], ["Ti", "3a", 0, 0, 0.6821], ["P", "9b", 0.0264, 0.6681, 0.7417], ["P", "9b", 0.0396, 0.3716, 0.2451], ["Te", "3a", 0, 0, 0.3471], ["Te", "3a", 0, 0, 0.8566], ["O", "9b", 0.0089, 0.8393, 0.4091], ["O", "9b", 0.0266, 0.7935, 0.0169], ["O", "9b", 0.0126, 0.1894, 0.2552], ["O", "9b", 0.0218, 0.1958, 0.6322], ["O", "9b", 0.1194, 0.676, 0.8003], ["O", "9b", 0.1085, 0.4511, 0.1837], ["O", "9b", 0.1633, 0.6697, 0.4047], ["O", "9b", 0.1743, 0.4919, 0.5795]], "relaxed_in": "r²SCAN+U (U = 1.7 eV on Mn and 1.4 eV on Ti)", "before_relaxation": {"source": "a calculated one from the Materials Project", "space_group": "R3", "cell": {"a": 8.868, "c": 21.804}, "sites": [["Mn", "3a", 0, 0, 0], ["Mn", "3a", 0, 0, 0.1865], ["Mn", "3a", 0, 0, 0.4935], ["Ti", "3a", 0, 0, 0.6907], ["P", "9b", 0.0295, 0.6695, 0.7511], ["P", "9b", 0.04, 0.372, 0.2539], ["Te", "3a", 0, 0, 0.3487], ["Te", "3a", 0, 0, 0.8562], ["O", "9b", 0.003, 0.8336, 0.4146], ["O", "9b", 0.0087, 0.7878, 0.0259], ["O", "9b", 0.0117, 0.1885, 0.2658], ["O", "9b", 0.023, 0.1973, 0.6423], ["O", "9b", 0.1186, 0.6734, 0.8106], ["O", "9b", 0.1196, 0.4493, 0.1931], ["O", "9b", 0.1653, 0.6696, 0.4177], ["O", "9b", 0.1725, 0.491, 0.5834]]}}, "values": {"formation_energy_eV_per_atom": -2.224, "energy_above_hull_meV_per_atom": 103, "band_gap_eV": 1.9, "gap_is_direct": false, "least_direct_gap_eV": 1.94, "density_g_per_cm3": 3.54, "volume_Å3_per_atom": 13.53, "magnetic_order": "ferrimagnetic", "kind_of_order_is_decided_in_this_method": false, "net_moment_μB_per_formula_unit": 5.0, "formation_energy_with_spin_orbit_eV_per_atom": -2.221, "band_gap_with_spin_orbit_eV": 1.73, "dimensions_of_bonding": 3, "is_polar": true, "nearest_neighbours_Å": {"P–O": 1.49, "Te–O": 1.92, "Ti–O": 1.94, "Mn–O": 1.98}, "neighbours": {"Mn1": "6 O (3 at 1.98 and 3 at 2.41 Å)", "Mn2": "6 O (3 at 2.18 and 3 at 2.29 Å) [MnO₆ octahedron, angles 75 to 100°]", "Mn3": "6 O (3 at 2.02 and 3 at 2.31 Å) [MnO₆ octahedron, uneven bonds, angles 66 to 113°]", "Ti": "6 O (3 at 1.94 and 3 at 1.96 Å) [TiO₆ octahedron, angles 85 to 94°]", "P1 and P2": "4 O at 1.49 to 1.65 Å", "Te1": "3 O at 1.99 Å [TeO₃ trigonal pyramid]", "Te2": "3 O at 1.92 Å [TeO₃ trigonal pyramid]", "O1 and O8": "1 P at 1.62 to 1.65 Å, 1 Te at 1.92 to 1.99 Å (P–O–Te 135 to 139°) and 1 Mn at 2.31 to 2.41 Å", "O2, O5 and O6": "1 P at 1.49 to 1.50 Å and 1 Mn at 1.98 to 2.18 Å (P–O–Mn 130 to 149°)", "O3": "1 P at 1.51 Å and 1 Mn at 2.29 Å (P–O–Mn 126°)", "O4 and O7": "1 P at 1.53 to 1.54 Å and 1 Ti at 1.94 to 1.96 Å (P–O–Ti 143 to 160°)"}, "shortest_distances_of_other_pairs_Å": {"Mn–Mn": 3.95}, "lowest_mixture_of_other_formulas": [{"formula": "Mn2P2O7", "space_group": "C2/m", "share_of_atoms": 0.458, "formation_energy_eV_per_atom": -2.459}, {"formula": "TiP2O7", "space_group": "P2_1/c", "share_of_atoms": 0.278, "formation_energy_eV_per_atom": -2.761, "structure_is_by_analogy": true}, {"formula": "P2Te4O13", "space_group": "P2_1/c", "share_of_atoms": 0.264, "formation_energy_eV_per_atom": -1.643, "structure_is_from": "the Materials Project"}], "energy_above_that_mixture_meV_per_atom": 103}, "notes_on_the_results": {"notes": ["Through their 6 O, Mn1 and Mn3 each share a face with 1 Te, and corners with 6 P. Through its 6 O, Mn2 shares corners with 6 P. Through its 6 O, Ti shares corners with 6 P. Through its 4 O, each P shares corners with 3 Mn, 1 Ti and 1 Te. Through its 3 O, each Te shares a face with 1 Mn, and corners with 3 P.", "The formation energy is relative to Mn's fitted energy, Ti's fitted energy, black P (measured enthalpies usually start from red P or else from white P, which lies higher), trigonal Te and O₂'s fitted energy.", "No other structure of this formula was found to lie lower.", "The magnetic order is undecided, since the lowest states are too close to rank with confidence.", "The gap depends on the order: in r²SCAN+U and on the same k-points, another state, with opposed spins and no net moment, has a gap that is 0.09 eV narrower.", "Occupations of the d shells' natural orbitals, out of 1 for each spin, with U = 1.7 eV on Mn and 1.4 eV on Ti: Mn1, majority 1.00 × 2, 0.98 × 3 and minority 0.08 × 2, 0.04, 0.03 × 2; Mn2, majority 1.00 × 3, 0.99 × 2 and minority 0.07 × 2, 0.02 × 3; Mn3, majority 1.00 × 2, 0.99, 0.98 × 2 and minority 0.08 × 2, 0.03 × 3; Ti, 0.27 × 2, 0.17 × 2, 0.16 in both spins.", "The band gap runs from the top of the valence bands at the zone-boundary point k = (0, 0.5, 1) in the majority spin to the bottom of the conduction bands at the zone-boundary point k = (0.5, 0, 0.5) in the other. The least direct gap within one spin lies at the zone-boundary point k = (0.5, 0, 0.5). Here k is in the reciprocal axes of the conventional cell.", "Its band edges weren't searched for again with spin–orbit coupling, so its gap with that may be too wide."]}, "run_times": {"relaxation_and_ground_state": ["The learned potential PET-OMat, first guess at the structure, which DFT may not use (36 atoms): 18 s on 4 vCPUs (Intel Xeon).", "r²SCAN+U single point, 23 runs (spin-polarised): from 10 s (36 atoms, 3×3×3 k-mesh, light settings) to 3.4 min (72 atoms, 64 k-points) on 16 vCPUs, summing to 14 min.", "r²SCAN+U relaxation (36 atoms, 3×3×3 k-mesh, spin-polarised, 10 steps): 45 s on 16 vCPUs (AMD EPYC).", "r²SCAN+U single point with band energies, 4 runs (36 atoms, spin-polarised): from 22 s (16 k-points, bands at 16 k-points) to 81 s (128 k-points, bands at 7 k-points) on 16 vCPUs (AMD EPYC), summing to 4.1 min.", "r²SCAN+U+SOC single point with band energies (36 atoms, 16 k-points, bands at 16 k-points): 43 s on 16 vCPUs (AMD EPYC).", "Together these used 5.4 vCPU-hours."]}}